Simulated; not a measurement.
{"formula": "ZnFe2V3O11", "space_group": "P-1", "property": "band gap and magnetic moments under pressure", "method": {"name": "r²SCAN+U (U = 2.5 eV on Fe and 1 eV on V), from cells of slightly less and more volume with the shape and atoms relaxed, at 0 K", "program": "dft", "known_error": "In our tests of r²SCAN on nine mostly stiff crystals without moments, the gap's dE/d ln V was on average 1.0 eV from the measured one and its dE/dP 7 meV per GPa, though a soft crystal's error per GPa can be many times that, and those tests say nothing of a magnet's slopes."}, "notes": ["The remaining notes are on the crystal's structure and ground state.", "In our tests on oxides, the gap in r²SCAN with a U missed measured ones by 0.5 eV on average, and was about as often too wide as too narrow.", "r²SCAN+U can choose the wrong magnetic order, or give one to a crystal that really has none."], "caution": "Some of these results are doubtful; see the notes after them.", "values": {"gap_slope_with_pressure_meV_per_GPa": -9.3, "gap_slope_with_log_volume_eV": 0.89, "least_direct_gap_slope_with_log_volume_eV": 0.84, "log_moment_slope_with_log_volume": 0.02, "hydrostatic_bulk_modulus_GPa": 95.9}, "structure": {"cell": {"a": 6.421, "b": 6.813, "c": 10.145, "alpha": 96.71, "beta": 103.4, "gamma": 101.2}, "sites": [["Zn", "2i", 0.198, 0.1742, 0.0104], ["Fe", "2i", 0.2608, 0.5086, 0.2735], ["Fe", "2i", 0.3249, 0.1212, 0.661], ["V", "2i", 0.1745, 0.9931, 0.3009], ["V", "2i", 0.1902, 0.5741, 0.6254], ["V", "2i", 0.2409, 0.6748, 0.9684], ["O", "2i", 0.1079, 0.1206, 0.7647], ["O", "2i", 0.1106, 0.5686, 0.7952], ["O", "2i", 0.1235, 0.8668, 0.0219], ["O", "2i", 0.1263, 0.5151, 0.4351], ["O", "2i", 0.2066, 0.0783, 0.4687], ["O", "2i", 0.2268, 0.4863, 0.0671], ["O", "2i", 0.2384, 0.1992, 0.2305], ["O", "2i", 0.3049, 0.8192, 0.652], ["O", "2i", 0.3571, 0.8306, 0.2925], ["O", "2i", 0.3838, 0.4302, 0.664], ["O", "2i", 0.4989, 0.2167, 0.0111]], "relaxed_in": "r²SCAN+U (U = 2.5 eV on Fe and 1 eV on V)", "starting_structure": "a calculated one from the Materials Project"}, "ground_state": {"method": "r²SCAN+U", "program": "dft", "energy_above_hull_meV_per_atom": 18, "band_gap_eV": 0.7, "magnetic_order": "antiferromagnetic"}, "notes_on_the_results": {"notes": ["With 2% less and more volume (steps of 0.02 in ln V), and the shape and atoms relaxed, in the same magnetic order, the pressure changes by +2.23 and −1.61 GPa, which is a bulk modulus of 95.9 GPa. Each 1% of volume changes a by 0.07%, b by 0.28% and c by 0.58%, and the angles too.", "The r²SCAN+U gap changes by −17 meV when squeezed and by +19 meV when stretched, so dE/d ln V is 0.89 eV and dE/dP is −9.3 meV per GPa.", "The least direct gap changes by −15 meV when squeezed and by +19 meV when stretched, so its dE/d ln V is 0.84 eV and its dE/dP is −8.7 meV per GPa.", "The integral of the spin density's size, which is 0.52 μB per atom, changes by −0.05% when squeezed and by +0.02% when stretched, so d ln m/d ln V is 0.02.", "A slope of under 1 eV in the volume is within the method's error, so even its sign is unsure."]}, "run_times": {"this_property": ["r²SCAN+U relaxation in a fixed cell, 11 runs (34 atoms, 112 k-points, spin-polarised): from 8.3 min (6 steps) to 14 min (10 steps) on 16 vCPUs (AMD EPYC), summing to 1.9 h.", "r²SCAN+U single point with band energies, 3 runs (34 atoms, 112 k-points, spin-polarised): from 2.2 min (bands at 77 k-points) to 2.5 min (bands at 76 k-points) on 16 vCPUs (AMD EPYC), summing to 7.2 min.", "Together these used 32 vCPU-hours."]}}